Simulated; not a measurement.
{"formula": "C24H18N4O6PdS2", "space_group": "P-1", "property": "relaxed structure and formation energy", "method": {"name": "r²SCAN+rVV10", "program": "dft", "known_error": "On molecular and organic crystals with hydrogen in our tests, none with a Hubbard U, it put 14 formation energies 0.1 eV per atom below their measured enthalpies, and made volumes 5% too small, on average. Its competing phases and elements may have used any of our builds. Put on one zero, their energies agreed within 0.13 meV per atom in nine of ten, but about one magnetic run in fifty ended in another state."}, "notes": ["The hull is built from a list of measured and predicted phases of these elements, in the same method. Most of those were relaxed by a learned potential and then loosely by DFT, which in a few left the potential's cell as it was.", "In our tests the cohesive energies of 22 transition metals missed by 0.4 eV per atom on average, and a compound carries its elements' errors in proportion.", "The formation energy leaves out zero-point energy, which matters with so much hydrogen.", "The cohesive energy is relative to free atoms, and not to free molecules.", "An organic compound can lie far above the hull and still keep, since its bonds change only over high barriers.", "The groups are judged by their atoms' distances, and leave out bonds to metals.", "A label such as N1 counts that element's sites, in the structure's order.", "Our list of phases has no other structure of this formula, so none was compared.", "In a crystal of molecules, the gap in r²SCAN+rVV10 was typically 35 to 45% narrower than by G₀W₀ in our tests."], "values": {"formation_energy_eV_per_atom": -0.167, "energy_above_hull_meV_per_atom": 277, "cohesive_energy_eV_per_atom": 5.15, "band_gap_eV": 3.24, "gap_is_direct": true, "least_direct_gap_eV": 3.24, "density_g_per_cm3": 1.77, "volume_Å3_per_atom": 10.71, "magnetic_order": "none", "covalent_groups_of_non_metals_per_formula_unit": {"C5H5N": 2, "C7H4NO3S": 2}, "dimensions_of_bonding": 0, "is_polar": false, "nearest_neighbours_Å": {"H–C": 1.08, "C–O": 1.23, "N–C": 1.34, "C–C": 1.38, "O–S": 1.44, "N–Pd": 2.01}, "neighbours": {"N1": "2 C at 1.34 Å (120° apart) and 1 Pd at 2.01 Å", "N2": "1 C at 1.37 Å, 1 S at 1.64 Å (C–N–S 114°) and 1 Pd at 2.02 Å", "H1, H2, H3, H4, H5, H6, H7, H8 and H9": "1 C at 1.08 Å", "Pd": "4 N (2 at 2.01 and 2 at 2.02 Å) [PdN₄ square]", "C1 and C5": "1 H at 1.08 Å, 1 N at 1.34 Å and 1 C at 1.38 Å (N–C–C 121°)", "C2, C3, C4, C6, C7, C9 and C11": "1 H at 1.08 Å and 2 C at 1.38 to 1.39 Å (C–C–C 117 to 121°)", "C8": "1 O at 1.23 Å, 1 N at 1.37 Å and 1 C at 1.49 Å", "C10": "2 C at 1.38 and 1.39 Å (123° apart) and 1 S at 1.76 Å", "C12": "3 C (2 at 1.39 and 1 at 1.49 Å)", "O1 and O2": "1 S at 1.44 to 1.45 Å", "O3": "1 C at 1.23 Å", "S": "2 O at 1.44 and 1.45 Å (116° apart), 1 N at 1.64 Å and 1 C at 1.76 Å"}, "lowest_mixture_of_other_formulas": [{"formula": "C", "share_of_atoms": 0.418}, {"formula": "(NH4)2CO3·H2O", "space_group": "Pnma", "share_of_atoms": 0.309, "formation_energy_eV_per_atom": -0.855, "structure_is_from": "OQMD"}, {"formula": "(NH4)2SO4", "space_group": "Pna2_1", "share_of_atoms": 0.136, "formation_energy_eV_per_atom": -0.92, "structure_is_from": "the Materials Project"}, {"formula": "(NH4)2S", "space_group": "Fm-3m", "share_of_atoms": 0.1, "formation_energy_eV_per_atom": -0.377, "structure_is_from": "OQMD"}, {"formula": "PdS", "space_group": "P4_2/m", "share_of_atoms": 0.036, "formation_energy_eV_per_atom": -0.469, "structure_is_from": "the Materials Project"}], "energy_above_that_mixture_meV_per_atom": 277}, "structure": {"cell": {"a": 8.027, "b": 8.139, "c": 9.792, "alpha": 89.77, "beta": 74.79, "gamma": 73.15}, "sites": [["N", "2i", 0.1297, 0.7888, 0.0806], ["N", "2i", 0.2102, 0.9469, 0.823], ["H", "2i", 0.0737, 0.3221, 0.9093], ["H", "2i", 0.0713, 0.1932, 0.5406], ["H", "2i", 0.0857, 0.4067, 0.1818], ["H", "2i", 0.1873, 0.3859, 0.6618], ["H", "2i", 0.271, 0.0039, 0.3286], ["H", "2i", 0.3447, 0.8842, 0.0747], ["H", "2i", 0.3873, 0.3808, 0.2223], ["H", "2i", 0.4977, 0.6088, 0.4266], ["H", "2i", 0.482, 0.3732, 0.8328], ["Pd", "1a", 0, 0, 0], ["C", "2i", 0.0578, 0.6587, 0.1092], ["C", "2i", 0.1475, 0.5095, 0.1601], ["C", "2i", 0.2095, 0.1958, 0.5005], ["C", "2i", 0.2744, 0.3035, 0.5689], ["C", "2i", 0.2916, 0.7765, 0.1011], ["C", "2i", 0.3144, 0.4962, 0.1828], ["C", "2i", 0.3212, 0.089, 0.3804], ["C", "2i", 0.3627, 0.9981, 0.8014], ["C", "2i", 0.3873, 0.6318, 0.1532], ["C", "2i", 0.442, 0.7932, 0.6029], ["C", "2i", 0.4518, 0.3091, 0.5188], ["C", "2i", 0.497, 0.0962, 0.3285], ["O", "2i", 0.0885, 0.8598, 0.6287], ["O", "2i", 0.2301, 0.6363, 0.7667], ["O", "2i", 0.3802, 0.1056, 0.8795], ["S", "2i", 0.224, 0.7986, 0.7037]], "relaxed_in": "r²SCAN+rVV10", "before_relaxation": {"source": "a measured one from the Crystallography Open Database", "space_group": "P-1", "cell": {"a": 7.99, "b": 8.253, "c": 10.103, "alpha": 89.63, "beta": 74.48, "gamma": 72.66}, "sites": [["N", "2i", 0.1313, 0.7911, 0.0791], ["N", "2i", 0.2076, 0.9421, 0.8247], ["H", "2i", 0.054, 0.3286, 0.9098], ["H", "2i", 0.0896, 0.1973, 0.5374], ["H", "2i", 0.0969, 0.4259, 0.1781], ["H", "2i", 0.2039, 0.3689, 0.6485], ["H", "2i", 0.2767, 0.0218, 0.3371], ["H", "2i", 0.3426, 0.8702, 0.0807], ["H", "2i", 0.3776, 0.4052, 0.2207], ["H", "2i", 0.4936, 0.6261, 0.4397], ["H", "2i", 0.499, 0.3693, 0.829], ["Pd", "1a", 0, 0, 0], ["C", "2i", 0.0598, 0.6622, 0.1069], ["C", "2i", 0.1487, 0.5161, 0.1594], ["C", "2i", 0.2121, 0.1975, 0.5007], ["C", "2i", 0.2803, 0.3008, 0.5667], ["C", "2i", 0.2925, 0.7792, 0.1016], ["C", "2i", 0.3148, 0.5038, 0.1841], ["C", "2i", 0.3221, 0.0943, 0.3809], ["C", "2i", 0.3623, 0.9912, 0.8012], ["C", "2i", 0.3876, 0.6368, 0.1549], ["C", "2i", 0.4371, 0.7936, 0.6061], ["C", "2i", 0.4585, 0.3055, 0.5148], ["C", "2i", 0.4989, 0.1005, 0.3277], ["O", "2i", 0.0804, 0.8679, 0.6369], ["O", "2i", 0.2231, 0.6393, 0.7643], ["O", "2i", 0.3817, 0.0949, 0.8765], ["S", "2i", 0.2179, 0.801, 0.7069]]}}, "measured": ["Measured at 100 K: a = 7.990 Å, b = 8.253 Å, c = 10.103 Å, α = 89.63°, β = 74.48° and γ = 72.66° (Dalton transactions, 2011; COD 7017124). The relaxed volume is 3.6% smaller. In the measured cell, the relaxed fractional coordinates put every atom but H within 0.11 Å of its measured place, and every H within 0.21 Å. A measured place of H is often rough, above all where it was found with X-rays, which hardly see H and put it too near the atom that it is bonded to."], "notes_on_the_results": {"notes": ["DFT reaches this structure both by itself and after a learned potential has taken the relaxation's first steps. No distortion of lower symmetry was looked for, except any that an order of spins or orbitals brings, so the crystal may be unstable against one.", "Through its 4 N, Pd shares corners with 2 S. Through its 1 N and 2 O, S shares a corner with 1 Pd. That count leaves out C.", "The strongest bonds, judged by their lengths, form separate PdC₂₄O₆N₄H₁₈S₂ groups, and the shortest contact between those is H–H at 2.27 Å. Between atoms other than H it is C–O at 3.10 Å.", "The formation energy is relative to N₂ molecules, H₂ molecules, fcc Pd (ferromagnetic in r²SCAN+rVV10, unlike the real metal; the moments lower that metal by about 10 meV per Pd atom), graphite, O₂ molecules and orthorhombic S₈.", "No moments survive from a start with parallel spins.", "The band gap is direct, at the zone-boundary point k = (0.5, 0, 0). The valence bands are as high at a point near k = (0.43, 0.21, −0.09), to within 0.01 eV. Here k is in the reciprocal axes of the conventional cell."]}, "run_times": {"relaxation_and_ground_state": ["The learned potential PET-MAD, first guess at the structure, which DFT may not use (55 atoms): 19 s on 4 vCPUs (Intel Xeon).", "r²SCAN+rVV10 single point, 2 runs (55 atoms, 18 k-points, spin-polarised): 19 to 28 s each on 16 vCPUs (Intel Xeon).", "r²SCAN+rVV10 relaxation, 5 runs (55 atoms): from 12 s (18 k-points, 2 steps) to 49 s (18 k-points, 14 steps) on 16 vCPUs, summing to 2.4 min.", "r²SCAN+rVV10 single point with band energies, 3 runs (55 atoms, 18 k-points): from 22 s (bands at 15 k-points) to 38 s (bands at 98 k-points) on 16 vCPUs (Intel Xeon), summing to 94 s.", "Together these used 77 vCPU-minutes."]}}